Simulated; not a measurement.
{"formula": "Ca2NiSi3", "space_group": "Fmmm", "property": "Bader charges", "method": {"name": "r²SCAN, with Bader's analysis of the density", "program": "our DFT code", "known_error": "In our tests on over 100 crystals, our DFT code's and VASP's mean charges of an element differed by 0.01 e in the median, and by about 0.3 e at most, in perchlorates, where our DFT code's match a calculation with all the electrons."}, "notes": ["A Bader charge is not an oxidation state: in a salt it's usually smaller, and in an alloy it also counts how the atoms share the space.", "Our own script averages the atoms' charges, and gives any maximum of the density on a bond between two like atoms of a non-metal or metalloid to those atoms.", "Electrons between the atoms, as in an electride, count as an atom's unless the density has a maximum there."], "structure": {"cell": {"a": 7.957, "b": 8.69, "c": 13.783}, "sites": [["Ca", "8f", 0.25, 0.25, 0.25], ["Ca", "8h", 0, 0.2498, 0], ["Ni", "8i", 0, 0, 0.1669], ["Si", "8i", 0, 0, 0.3282], ["Si", "16n", 0.2418, 0, 0.0861]], "relaxed_in": "r²SCAN", "starting_structure": "a calculated one from the Alexandria database"}, "values": {"mean_charges_e": {"Ca": 1.41, "Ni": -0.85, "Si": -0.65}, "mean_basin_volumes_Å3": {"Ca": 13.8, "Ni": 20.1, "Si": 23.8}}, "ground_state": {"method": "r²SCAN", "program": "our DFT code", "energy_above_hull_meV_per_atom": 8, "magnetic_order": "none"}, "run_times": {"this_property": ["Our DFT code, r²SCAN single point with Bader charges (12 atoms, 400 k-points): 9 s on 16 vCPUs (AMD EPYC)."]}}